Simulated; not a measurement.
{"formula": "Cu2MnSnTe4", "space_group": "I-42m", "property": "magnetic ground state among collinear orders", "method": {"name": "r²SCAN+rVV10", "program": "dft", "known_error": "On insulators without a U in our tests, it told rightly whether a magnet has a net moment or is an antiferromagnet in 124 of 135, missed measured ordered moments by 0.4 μB on average, and gave an order to 9 of 22 that really have none. Its competing phases and elements may have used one too. Put on one zero, their energies agreed within 0.13 meV per atom in nine of ten, but about one magnetic run in fifty ended in another state."}, "notes": ["The moments are spins alone, and a site's is that within a sphere whose radius is about 0.4 of its atom's shortest bond.", "The values with spin–orbit coupling rest on a further run, with no atom moved and the spins started along c. All the others leave it out.", "The ground state's band edges weren't searched for again with spin–orbit coupling, so its gap with that may be too wide. The ground state's two gaps alone don't show whether spin–orbit coupling has inverted the bands."], "caution": "Some of these results are doubtful; see the notes after them.", "values": {"magnetic_order": "antiferromagnetic", "kind_of_order_is_decided_in_this_method": true, "net_moment_μB_per_formula_unit": 0.0, "site_moments_μB": {"Mn": [4.31, -4.31]}, "with_spin_orbit": {"sizes_of_spin_moments_μB": {"Mn": 4.31}}, "without_it_on_the_same_k_points": {"sizes_of_spin_moments_μB": {"Mn": 4.31}}, "list_of_orders": [{"order": "the ground state's order (spins opposed in half of the Mn–Mn pairs at 6.14 Å and half at 7.51 Å)", "energy_meV_per_magnetic_atom": -15.7}, {"order": "spins opposed in none of the Mn–Mn pairs at 6.14 Å and all at 7.51 Å", "energy_meV_per_magnetic_atom": -7.3}, {"order": "spins opposed in all of the Mn–Mn pairs at 6.14 Å and half at 7.51 Å", "energy_meV_per_magnetic_atom": -7.1}, {"order": "parallel spins", "energy_meV_per_magnetic_atom": 0}]}, "structure": {"cell": {"a": 6.143, "c": 12.247}, "sites": [["Cu", "4d", 0, 0.5, 0.25], ["Mn", "2a", 0, 0, 0], ["Sn", "2b", 0, 0, 0.5], ["Te", "8i", 0.2443, 0.2443, 0.1387]], "relaxed_in": "r²SCAN+rVV10", "starting_structure": "a calculated one from the Materials Project"}, "ground_state": {"method": "r²SCAN+rVV10", "program": "dft", "energy_above_hull_meV_per_atom": 23}, "notes_on_the_results": {"notes": ["By their coarse meshes of k-points, the list's energies can be several meV off.", "Spins are opposed in half of the Mn–Mn pairs at 6.14 Å and in half at 7.51 Å. The spins form alternating (101) layers, 5.5 Å apart. With its spins parallel, the net moment is 4.97 μB per formula unit, which counts the spin outside the spheres too.", "This is the lowest state found from four collinear starts. The list's distances and energies, per Mn, are from rougher runs with fewer k-points, on the structure relaxed from parallel spins. With the full k-points, and relaxed only where that promised a gain, this state lies 16.0 meV per Mn below parallel spins. Relaxing this order promised next to no gain, so its structure is the one to which the parallel start relaxed.", "Calculated moments can open a gap as narrow as this crystal's in one that is really a metal, as r²SCAN's do in TaSe₂, though a real gap may also be wider."]}}